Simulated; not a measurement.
{"formula": "YInTe3", "space_group": "Ama2", "property": "refractive index and optical absorption", "method": {"name": "r²SCAN+rVV10 by independent particles, moved to HSE06's gap, without excitons, local fields, phonons or spin–orbit coupling", "program": "dft", "known_error": "In our tests on 54 crystals with direct gaps over 1.2 eV, it missed the refractive index measured below the gap by 3% on average, while Abbe numbers were about a quarter too high, and absorption near the edge was often only half the measured."}, "notes": ["Local fields would lower the index and the absorption most for light polarised perpendicular to its layers. In our tests on four layered semiconductors, that index less the one within the layers was 0.2 to 0.6 too high, so a large birefringence may be half the real one, and a small one many times too small or of the wrong sign. If p, d or f levels of Te form a band edge, spin–orbit coupling mixes them, which can brighten a weak or forbidden transition, though not one that parity forbids, and can shrink the spread between polarisations.", "The onsets share the error of HSE06's gap. In our tests on 150 semiconductors to which it gave 1 to 4 eV, HSE06 missed the measured gap by 0.3 eV on average, and was up to about 1 eV too narrow in ionic ones.", "Coordinates of k are in the reciprocal axes of the conventional cell.", "The remaining notes are on the crystal's structure and ground state.", "Without spin–orbit coupling, a narrow gap in r²SCAN+rVV10 of a compound of Sb, Te, Hg or Tl can be too wide as well as too narrow.", "With spin–orbit coupling a gap in r²SCAN+rVV10 is usually too narrow, so it needn't be nearer the real one than the gap without."], "caution": "Some of these results are doubtful; see the notes after them.", "values": {"refractive_index_at_long_wavelengths": 2.79, "electronic_permittivity": 7.81, "refractive_index_at_589_nm": 3.42, "refractive_index_at_589_nm_by_polarisation": {"along a": 3.34, "along b": 3.08, "along c": 3.82}, "birefringence_at_long_wavelengths": 0.206, "birefringence_at_589_nm": 0.742, "abbe_number": null, "onset_of_direct_absorption_at_1_per_μm_eV": 1.89, "onset_above_band_gap_eV": 0.46, "onset_of_direct_absorption_at_10_per_μm_eV": 2.39, "direct_absorption_at_589_nm_per_μm": 4.1, "efficiency_of_an_ideal_solar_cell_0.5_μm_thick_by_direct_absorption_percent": 20.1}, "structure": {"cell": {"a": 4.418, "b": 23.582, "c": 7.241}, "sites": [["Y", "4b", 0.25, 0.1684, 0], ["In", "4b", 0.25, 0.3759, 0.0702], ["Te", "4b", 0.25, 0.0679, 0.7297], ["Te", "4b", 0.25, 0.2709, 0.2661], ["Te", "4b", 0.25, 0.3966, 0.6966]], "relaxed_in": "r²SCAN+rVV10", "starting_structure": "a calculated one from the Alexandria database"}, "ground_state": {"method": "r²SCAN+rVV10", "program": "dft", "energy_above_hull_meV_per_atom": 41, "magnetic_order": "none"}, "notes_on_the_results": {"notes": ["Every transition is moved up by 0.37 eV, which makes the least direct gap 1.58 eV, as in HSE06. The band gap in HSE06 is 1.43 eV, and without phonons nothing is absorbed between the two.", "The transition across r²SCAN+rVV10's least direct gap, at a point near k = (0, 0.7, 0), is weak: its Kane energy 2|p|²/m is 0.13 eV, as a mean over polarisations (0.39 along a, 0.00 along b and 0.00 along c). The first transition at that point whose mean Kane energy is 1 eV or more lies 0.52 eV higher.", "Direct absorption that is under 1 per μm, but can still matter in a thick piece, begins at the least direct gap of 1.58 eV.", "Some polarisation reaches 1 per μm at 1.84 eV, and at 1.98 eV all of them do, a spread of 0.14 eV. By axis, it is first reached at 1.86 eV along a, 1.84 eV along b and 1.98 eV along c.", "Up to 9 eV, the mean ε₂, smoothed, has peaks of 9.3 at 3.0 eV, 10 at 3.6 eV and 10 at 5.5 eV.", "Light of 589 nm lies above the direct gap, so the index there is the real part of a complex one, which we haven't tested and which can change fast with the wavelength. The mean index rises by 0.4637 from 656 to 486 nm, for an Abbe number of 5.2, which doesn't count, since the crystal absorbs at or near those wavelengths.", "Sunlight (AM1.5G) offers 31.6 mA/cm² above the band gap of 1.43 eV, of which a film 500 nm thick on a mirror, with no reflection at its front, absorbs 19.5 by direct transitions. With only the radiative loss of a perfect absorber with that gap, a film's efficiency would be 20.1%.", "Spin–orbit coupling, which is left out, narrows the least direct gap by 0.30 eV, and may move the onsets by as much. The absorption at 589 nm could then be much stronger. A solar cell's efficiency could be far from this one."]}, "run_times": {"this_property": ["HSE06 single point with band energies (10 atoms, 48 k-points, bands at 2 k-points): 53 s on 16 vCPUs (Intel Xeon).", "r²SCAN+rVV10 single point with independent-particle optics, 2 runs (10 atoms, 48 k-points): 50 s (1 k-point for the optics, 28 empty bands) and 7.3 min (74 empty bands) on 4 vCPUs (AMD EPYC).", "Together these used 47 vCPU-minutes."]}}